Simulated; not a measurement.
{"formula": "Tm2MoO6", "space_group": "C2/c", "property": "effective masses", "method": {"name": "r²SCAN without spin–orbit coupling or phonons, as the bare bands' conductivity masses, averaged over each edge's carriers at 300 K", "program": "Our DFT code and BoltzTraP2 26.3.1"}, "notes": ["A carrier's mass is the harmonic mean over directions.", "The distance to the next band is the least at one k-point, among the states within 0.1 eV of the edge.", "A density-of-states mass gives the effective density of states at 300 K, and can lie under the conductivity mass where a band isn't parabolic.", "Real 4f levels, which are left out, can lie within the gap, and then take the place of a band edge.", "Values are capped at 50 mₑ. A heavier mass is only rough, and the interpolation's noise can make it far too light.", "Coordinates of k are in the reciprocal axes of the conventional cell.", "The remaining notes are on the crystal's structure and ground state.", "Tm is calculated as trivalent, with its 4f electrons held in the core, so their moment and levels are left out. Its PAW file is pslibrary's, regenerated with an added f projector that was set by agreement with VASP.", "Tm's empty 4f level may really lie below the conduction band, and narrow the gap.", "The gap in r²SCAN is usually too narrow, unless a real 4f level lies inside it."], "caution": "Some of these results are doubtful; see the notes after them.", "structure": {"cell": {"a": 16.176, "b": 10.855, "c": 5.262, "beta": 108.46}, "sites": [["Tm", "4e", 0, 0.1061, 0.25], ["Tm", "4e", 0, 0.6371, 0.25], ["Tm", "8f", 0.1666, 0.1163, 0.877], ["Mo", "8f", 0.1549, 0.3602, 0.4374], ["O", "8f", 0.0713, 0.2343, 0.5812], ["O", "8f", 0.0794, 0.4699, 0.4875], ["O", "8f", 0.0911, 0.0193, 0.0787], ["O", "8f", 0.1057, 0.2798, 0.1258], ["O", "8f", 0.2286, 0.2956, 0.7444], ["O", "8f", 0.2378, 0.4492, 0.362]], "relaxed_in": "r²SCAN", "starting_structure": "a measured one from the Crystallography Open Database"}, "values": {"electron_mass_mₑ": 9.7, "electron_masses_by_direction_mₑ": {"at 4° from c": 3.9, "at 4° from the normal to the bc plane": 30, "along b": 50}, "electron_density_of_states_mass_mₑ": 8.5, "effective_density_of_conduction_states_at_300_K_per_cm3": 6.3e+20, "conduction_bottom_at": "zone-boundary point k = (1, 0, 0)", "distance_to_the_next_conduction_band_eV": 0.0, "hole_mass_mₑ": 2.2, "hole_masses_by_direction_mₑ": {"along c": 0.75, "normal to the bc plane": "over 50", "along b": "over 50"}, "hole_density_of_states_mass_mₑ": 5.8, "effective_density_of_valence_states_at_300_K_per_cm3": 3.5e+20, "valence_top_at": "Γ", "distance_to_the_next_valence_band_eV": 0.32}, "ground_state": {"method": "r²SCAN", "program": "our DFT code", "energy_above_hull_meV_per_atom": 0, "magnetic_order_without_4f_moments": "none"}, "notes_on_the_results": {"notes": ["The valence band comes within 0.02 eV of its top at the zone-boundary point k = (1, 0, 0) too.", "Holes, whose edge lies at Γ: 0.75 mₑ along c, 170 normal to the bc plane and 210 along b, with a harmonic mean of 2.22. Their band comes within 0.02 eV of that edge at the zone-boundary point k = (1, 0, 0), where the gap counts as direct. Their density-of-states mass, with all bands and valleys, is 5.76 mₑ. At the edge's own wavevector, the next band lies 0.33 eV lower. Among the states within 0.1 eV of the edge, that vertical distance falls to about 0.32 eV."], "on_the_method": {"known_error": "We have no test on bands as narrow as its electrons', whose masses depend strongly on the functional, and whose real carriers often hop as small polarons."}}, "run_times": {"this_property": ["Our DFT code, r²SCAN single point with band energies, 5 runs (36 atoms, 30 k-points): from 15 s (bands at 42 k-points) to 1.8 min (bands at 320 k-points) on 16 vCPUs (AMD EPYC), summing to 6.4 min.", "BoltzTraP2, band interpolation and Boltzmann transport (36 atoms, 8 bands, 547 irreducible k-points): 5 s on 4 vCPUs (AMD EPYC).", "Together these used 1.7 vCPU-hours."]}}